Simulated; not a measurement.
{"formula": "Cs8Fe2O7", "space_group": "P2_1/c", "property": "refractive index and optical absorption", "method": {"name": "r²SCAN+U by independent particles, moved to HSE06's gap, without excitons, local fields, phonons or spin–orbit coupling", "program": "dft", "known_error": "We have no test on magnets, and in our tests on 54 other crystals with direct gaps over 1.2 eV, it missed the refractive index measured below the gap by 3% on average."}, "notes": ["In a magnet one shift for all transitions is crude, and those within an ion's own shell, which colour many such crystals, are missing.", "The onsets share the error of HSE06's gap. In our tests on 44 magnetic insulators of 3d metals, HSE06 missed the measured gap, mostly an edge of absorption, by 0.7 eV on average, and was usually too wide.", "The remaining notes are on the crystal's structure and ground state.", "In our tests on oxides, the gap in r²SCAN with a U missed measured ones by 0.5 eV on average, and was about as often too wide as too narrow.", "r²SCAN+U can choose the wrong magnetic order, or give one to a crystal that really has none."], "values": {"refractive_index_at_long_wavelengths": 1.87, "electronic_permittivity": 3.51, "refractive_index_at_589_nm": 1.93, "refractive_index_at_589_nm_by_polarisation": {"at 45° from c": 1.92, "along b": 1.92, "at 16° from a": 1.96}, "birefringence_at_long_wavelengths": 0.03, "birefringence_at_589_nm": 0.039, "abbe_number": 19, "onset_of_direct_absorption_at_1_per_μm_eV": 3.23, "onset_above_band_gap_eV": 0.21, "onset_of_direct_absorption_at_10_per_μm_eV": 4.2, "direct_absorption_at_589_nm_per_μm": 0, "efficiency_of_an_ideal_solar_cell_0.5_μm_thick_by_direct_absorption_percent": 2.5}, "structure": {"cell": {"a": 7.4, "b": 17.992, "c": 7.223, "beta": 119.13}, "sites": [["Cs", "4e", 0.2172, 0.1923, 0.7628], ["Cs", "4e", 0.2298, 0.5074, 0.2674], ["Cs", "4e", 0.246, 0.7142, 0.2905], ["Cs", "4e", 0.3627, 0.0837, 0.3555], ["Fe", "4e", 0.1371, 0.594, 0.6367], ["O", "2a", 0, 0, 0], ["O", "4e", 0.0296, 0.1729, 0.0419], ["O", "4e", 0.1496, 0.6047, 0.904], ["O", "4e", 0.4033, 0.5974, 0.6613]], "relaxed_in": "r²SCAN+U (U = 2.5 eV on Fe)", "starting_structure": "a calculated one from the Materials Project"}, "ground_state": {"method": "r²SCAN+U", "program": "dft", "energy_above_hull_meV_per_atom": 0, "magnetic_order": "antiferromagnetic"}, "notes_on_the_results": {"notes": ["Every transition is moved up by 0.76 eV, which makes the least direct gap 3.04 eV, as in HSE06. That is also its band gap, to within 0.02 eV.", "The transition across r²SCAN+U's least direct gap, at Γ, is weak: its Kane energy 2|p|²/m is 0.23 eV, as a mean over polarisations. That is summed over the 2 transitions within about 0.03 eV of the lowest. The first transition at that point whose mean Kane energy is 1 eV or more lies 1.89 eV higher.", "Some polarisation reaches 1 per μm at 3.12 eV, and at 3.65 eV all of them do, a spread of 0.53 eV. The first polarisation lies at 13° from a and the last along b, 90° apart.", "Up to 10 eV, the mean ε₂, smoothed by 0.1 eV, has peaks of 3.3 at 5.0 eV and 2.8 at 7.0 eV.", "Sunlight (AM1.5G) offers 1.7 mA/cm² above the band gap of 3.02 eV, of which a film 500 nm thick on a mirror, with no reflection at its front, absorbs 1.0. With only the radiative loss of a perfect absorber with that gap, a film's efficiency would be 2.5%."]}, "run_times": {"this_property": ["HSE06 single point with band energies (34 atoms, 12 k-points, bands at 6 k-points, spin-polarised): 85 s on 32 vCPUs (AMD EPYC).", "r²SCAN+U single point with independent-particle optics (34 atoms, 60 k-points, 319 bands, k·p interpolation between the k-points, spin-polarised): 5.8 min on 16 vCPUs (AMD EPYC).", "r²SCAN+U single point with independent-particle optics (34 atoms, 60 k-points, 1 k-point for the optics, 79 empty bands, spin-polarised): 3.9 min on 16 vCPUs (AMD EPYC).", "Together these used 3.3 vCPU-hours."]}}